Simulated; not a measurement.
{"material": "amorphous Ta₆₄Mg₃₆ oxide", "family": "amorphous high-κ oxides", "design": {"base": "Ta", "second": "Mg", "second_percent": 36, "third": null, "third_percent": 0, "fourth": null, "fourth_percent": 0, "nitrogen": 0}, "nominal_atomic_percent": {"Mg": 12.16, "O": 66.22, "Ta": 21.62}, "method": "The learned potential PET-MAD-S 1.6 cooled 6 melts of about 102 atoms (starting temperature 4000 to 4500 K) at 88 to 99 K/ps, with its pressure corrected to DFT's, to 45% of their starting temperature, and then to 300 K in a few ps. r²SCAN+rVV10 then relaxed each glass's atoms and volume at 0 K. Springs kept the hot anions from pairing. So fast a quench leaves more disorder than a real glass has, and the composition may really crystallise or unmix. VASP then calculated the cells in r²SCAN+rVV10 at one k-point, without spin. A learned potential proposes how the ions follow a strain or a field, and directions in which it slides are pinned. That can leave one cell's modulus a fifth too high. The moduli are Voigt's averages, an upper bound. Neighbours are counted within 1.32 times the cation's usual distance to its three nearest anions, and their means are over the cations. The mean bond length averages each kind of bond's median. The formation energy is from the elements' crystals and molecules, with no correction. The electrons' responses are plain r²SCAN's. The spectrum is of independent electrons on a finer mesh, with the empty bands raised by HSE06's shift. Tauc's line is fitted where α is 30,000 to 200,000 per cm, and no gap is given where it ends well below the cells' lowest transitions. The index is at 633 nm, from ε∞ in a finite field, with that spectrum's dispersion.", "check_against_measurements": {"summary": "Against measurements on dense films and bulk glasses of oxides and oxynitrides, this method's mean error, and its root-mean-square error in a change, were: density 1% low and 5% (45 cases); Young's modulus 18% low and 21% (29 cases); index 1% high and 3% (34 cases); dielectric constant κ 3% low and 37% (76 cases); Tauc gap 13% low and 23% (31 cases, and 1 with no value). Over amorphous materials of all sorts, they were 1% high and 2% for 50 bond lengths, and 1% high and 13% for 53 coordination numbers. No formation energy or thermal conductivity was compared.", "properties": {"density": {"bar": "met", "least_change_taken_as_resolved": "12%"}, "Young's modulus": {"bar": "missed, with an error in a change of 21% (23% among films), against a bar of 11% and 64% for predicting no change", "least_change_taken_as_resolved": "26%"}, "refractive index": {"bar": "missed, with an error in a change of 4.1% among films, against a bar of 3.5% and 19% for predicting no change", "least_change_taken_as_resolved": "7%"}, "dielectric constant κ": {"bar": "missed, with an error in a change of 37% (45% among films), against a bar of 15% and 90% for predicting no change", "least_change_taken_as_resolved": "57%"}, "Tauc gap": {"bar": "missed, with an error in a change of 23%, against a bar of 9% and 39% for predicting no change", "least_change_taken_as_resolved": "26%"}, "mean bond length": {"bar": "missed, with an error in a change of 2.7% among films, against a bar of 2% and 22% for predicting no change", "least_change_taken_as_resolved": "4%"}, "mean coordination number": {"bar": "missed, with an error in a change of 13% (15% among films), against a bar of 10% and 69% for predicting no change", "least_change_taken_as_resolved": "17%"}}}, "density_g_per_cm3": {"mean": 6.829, "standard_error": 0.133, "cells": 6}, "youngs_modulus_gpa": {"mean": 102.66, "standard_error": 4.458, "cells": 6}, "refractive_index": {"mean": 1.985, "standard_error": 0.018, "cells": 4}, "static_dielectric_constant": {"mean": 16.096, "standard_error": 1.103, "cells": 4}, "tauc_gap_ev": {"mean": 4.838, "standard_error": 0.08, "cells": 4}, "mean_coordination": {"mean": 5.49, "standard_error": 0.043, "cells": 6}, "mean_bond_length_angstrom": {"mean": 1.992, "standard_error": 0.005, "cells": 6}, "formation_energy_ev_per_atom": {"mean": -3.039, "standard_error": 0.004, "cells": 6}, "neighbours": {"Mg": {"O": {"number": 5.095, "median_distance_angstrom": 2.035}}, "O": {"Mg": {"number": 0.933, "median_distance_angstrom": 2.035}, "Ta": {"number": 1.866, "median_distance_angstrom": 1.97}}, "Ta": {"O": {"number": 5.712, "median_distance_angstrom": 1.97}}}, "spectrum": {"note": "Near and below the gap it includes the defect states that so fast a quench leaves.", "photon_energy_ev": [3.8, 4.3, 4.8, 5.3, 5.8, 6.3, 6.8, 7.3, 7.8], "epsilon_2": [0.0, 0.0, 0.01, 0.443, 1.764, 3.393, 4.484, 4.965, 4.835]}, "notes_on_the_results": {"remarks": ["HSE06's highest filled and lowest empty levels at Γ, which may be a defect's, lie 4.91, 4.85, 4.73, 4.83 eV apart in the cells. It puts the six levels on each side of the gap 1.08 eV further apart, on average, than r²SCAN does.", "Tauc's line is fitted to the cells' mean r²SCAN spectrum of independent electrons, raised by that much, where α is 30,000 to 200,000 cm⁻¹. α first reaches 10,000 cm⁻¹ at 5.00 eV and 100,000 cm⁻¹ at 5.55 eV.", "The cells' own indices are 1.988, 1.972, 1.945, 2.032, and those cells' mean density is 6.692 g/cm³."]}, "run_times": ["melt and quench on the learned potential PET-MAD-S 1.6 (with VASP's single points, to correct its pressure), 6 runs (101 to 103 atoms): 6,118 to 8,147 s each on 4 vCPUs (AMD EPYC).", "r²SCAN+rVV10 relaxation in VASP, 6 runs (101 to 103 atoms): 439 to 1,358 s each on 16 vCPUs (AMD EPYC, Intel Xeon).", "r²SCAN response to a field in VASP, 4 runs (101 to 103 atoms): 1,287 to 2,538 s each on 16 vCPUs (AMD EPYC, Intel Xeon).", "r²SCAN+rVV10 force constants in VASP, 4 runs (101 to 103 atoms): 582 to 754 s each on 16 vCPUs (AMD EPYC).", "r²SCAN+rVV10 elastic constants in VASP, 6 runs (101 to 103 atoms): 804 to 1,239 s each on 16 vCPUs (AMD EPYC, Intel Xeon).", "HSE06 levels in VASP, 4 runs (101 to 103 atoms): 125 to 303 s each on 16 vCPUs (AMD EPYC, Intel Xeon).", "r²SCAN optical spectrum in VASP, 4 runs (101 to 103 atoms): 429 to 816 s each on 16 vCPUs (AMD EPYC, Intel Xeon)."]}